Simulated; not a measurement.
{"formula": "C32H36N8O2Tl2", "space_group": "P-1", "property": "orbital make-up of the electronic states", "method": {"name": "r²SCAN+rVV10, with Löwdin's projections of the states", "program": "our DFT code", "known_error": "In our tests on 61 crystals, our DFT code and VASP agreed within 0.05 eV on a centre and 1 point on a share nine times in ten, but another choice of orbitals often changes a share by 10 to 60% of itself, and typically moves a centre by 0.1 eV, or by 0.3 for an early metal's d and 0.7 for a metal's p."}, "notes": ["Our DFT code projects the states on free atoms' orbitals, made orthogonal by Löwdin's method, and our own script averages over energy, so counts and shares are approximate.", "A shell's centre is the mean energy of the middle 80% of its filled states, over all its element's atoms, and its marks are the means around their 10% and 90% points. Its count includes its share of the bonds, so a formally empty shell has one too.", "What a shell has below the lowest energy that is counted, as in the 2s bands of N, O and F, is left out, so its count can be short.", "Energies are from the valence-band top, and states are counted down to −12 eV, or −17 for Tl 6s. A shell may have gaps between its marks, so its centre is a mean and needn't be a level. Weight in a distant band can pull a mark far out, and the centre too.", "The shares of the highest filled and the lowest empty state are means over any states that are degenerate with them. Those within 0.3 eV can differ, since a flatter band nearby can outweigh that state.", "The rest of the states lies in shells that aren't named, such as most elements' outer s, or in no orbital, as between the atoms.", "These states are calculated without spin–orbit coupling, which would split Tl 6p.", "The remaining notes are on the crystal's structure and ground state.", "The gap in r²SCAN+rVV10 is typically 20 to 30% too narrow, by our tests."], "structure": {"cell": {"a": 7.513, "b": 9.593, "c": 11.273, "alpha": 108.42, "beta": 97.54, "gamma": 91.74}, "sites": [["Tl", "2i", 0.2405, 0.0822, 0.4046], ["C", "2i", 0.0016, 0.8092, 0.0178], ["C", "2i", 0.0414, 0.9242, 0.1318], ["C", "2i", 0.0853, 0.6786, 0.0008], ["C", "2i", 0.1025, 0.461, 0.3537], ["C", "2i", 0.1656, 0.9089, 0.2292], ["C", "2i", 0.2079, 0.6627, 0.0986], ["C", "2i", 0.2328, 0.2484, 0.6855], ["C", "2i", 0.2491, 0.7776, 0.2125], ["C", "2i", 0.281, 0.3591, 0.8012], ["C", "2i", 0.3016, 0.2572, 0.5791], ["C", "2i", 0.3518, 0.8633, 0.709], ["C", "2i", 0.3961, 0.4794, 0.8101], ["C", "2i", 0.4179, 0.377, 0.5884], ["C", "2i", 0.4452, 0.8579, 0.8317], ["C", "2i", 0.4643, 0.4887, 0.7037], ["C", "2i", 0.4581, 0.0064, 0.937], ["O", "2i", 0.1264, 0.3083, 0.296], ["N", "2i", 0.1431, 0.8598, 0.5596], ["N", "2i", 0.1748, 0.8337, 0.6699], ["N", "2i", 0.2953, 0.9019, 0.5323], ["N", "2i", 0.429, 0.9062, 0.6247], ["H", "2i", 0.0265, 0.9754, 0.8556], ["H", "2i", 0.04, 0.521, 0.643], ["H", "2i", 0.0121, 0.2549, 0.2968], ["H", "2i", 0.0539, 0.5894, 0.9119], ["H", "2i", 0.0952, 0.1799, 0.0584], ["H", "2i", 0.1537, 0.5246, 0.2987], ["H", "2i", 0.1753, 0.5024, 0.4504], ["H", "2i", 0.1416, 0.156, 0.6798], ["H", "2i", 0.2274, 0.3504, 0.8836], ["H", "2i", 0.2723, 0.5606, 0.087], ["H", "2i", 0.346, 0.7637, 0.2874], ["H", "2i", 0.3234, 0.0457, 0.9442], ["H", "2i", 0.3703, 0.776, 0.8585], ["H", "2i", 0.4334, 0.5656, 0.9004], ["H", "2i", 0.4193, 0.1782, 0.1793], ["H", "2i", 0.4752, 0.3831, 0.5064], ["H", "2i", 0.4438, 0.4188, 0.2894], ["H", "2i", 0.4621, 0.9118, 0.0874]], "relaxed_in": "r²SCAN+rVV10", "starting_structure": "a measured one from the Crystallography Open Database"}, "values": {"filled_shells": {"Tl 6s": {"electrons_per_atom": 1.2, "centre_eV": -4.49, "lower_mark_eV": -8.5, "upper_mark_eV": -1.2}, "Tl 6p": {"electrons_per_atom": 0.9, "centre_eV": -2.29, "lower_mark_eV": -6.8, "upper_mark_eV": -0.5}, "C 2p": {"electrons_per_atom": 2.9, "centre_eV": -3.82, "lower_mark_eV": -8.5, "upper_mark_eV": -0.3}, "O 2p": {"electrons_per_atom": 4.9, "centre_eV": -2.98, "lower_mark_eV": -7.7, "upper_mark_eV": 0.0}, "N 2p": {"electrons_per_atom": 3.3, "centre_eV": -3.6, "lower_mark_eV": -9.7, "upper_mark_eV": -0.8}, "H 1s": {"electrons_per_atom": 0.7, "centre_eV": -4.89, "lower_mark_eV": -9.7, "upper_mark_eV": -1.8}}, "shares_within_0.3_eV_of_the_valence_band_top_percent": {"C 2p": 71, "O 2p": 18, "N 2p": 5, "H 1s": 4, "Tl 6s": 1, "the rest": 2}, "shares_within_0.3_eV_of_the_conduction_band_bottom_percent": {"C 2p": 67, "N 2p": 16, "Tl 6p": 8, "H 1s": 1, "the rest": 8}, "shares_of_the_highest_filled_state_percent": {"O 2p": 41, "C 2p": 36, "N 2p": 9, "H 1s": 8, "Tl 6s": 2, "the rest": 4}, "shares_of_the_lowest_empty_state_percent": {"C 2p": 66, "N 2p": 15, "Tl 6p": 11, "H 1s": 1, "the rest": 7}}, "ground_state": {"method": "r²SCAN+rVV10", "program": "our DFT code", "energy_above_hull_meV_per_atom": 246, "magnetic_order": "none"}, "run_times": {"this_property": ["Our DFT code, r²SCAN+rVV10 single point with density of states (80 atoms, 36 k-points, 288-point k-mesh for the density of states): 4.2 min on 16 vCPUs (AMD EPYC)."]}}